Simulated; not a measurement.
{"formula": "ZrP2O7", "space_group": "P2_1/c", "property": "relaxed structure and formation energy", "method": {"name": "r²SCAN", "program": "dft", "known_error": "On oxides and halides in our tests, it missed measured formation enthalpies by 0.07 eV per atom and volumes by 1% on average. Its competing phases and elements may have used any of our builds. Put on one zero, their energies agreed within 0.13 meV per atom in nine of ten, but about one magnetic run in fifty ended in another state."}, "notes": ["A learned potential took the relaxation's first steps, and DFT finished it. No distortion of lower symmetry was looked for, except any that an order of spins or orbitals brings, so the crystal may be unstable against one.", "The hull is built from a list of measured and predicted phases of these elements, in the same method. Most of those were relaxed by a learned potential and then loosely by DFT, which in a few left the potential's cell as it was.", "In our tests the cohesive energies of 22 transition metals missed by 0.4 eV per atom on average, and a compound carries its elements' errors in proportion.", "A label such as P1 counts that element's sites, in the structure's order.", "The formation energy is relative to ω-Zr (lower in r²SCAN than its usual form), black P (measured enthalpies usually start from red P or else from white P, which lies higher) and O₂ molecules.", "The gap in r²SCAN is typically 20 to 30% too narrow, by our tests."], "structure": {"cell": {"a": 5.395, "b": 12.937, "c": 10.161, "beta": 122.13}, "sites": [["Zr", "4e", 0.0988, 0.1486, 0.3401], ["P", "4e", 0.3179, 0.6891, 0.5688], ["P", "4e", 0.4273, 0.0268, 0.6947], ["O", "4e", 0.1191, 0.6757, 0.3952], ["O", "4e", 0.1762, 0.7467, 0.1359], ["O", "4e", 0.1801, 0.5252, 0.1986], ["O", "4e", 0.3203, 0.1144, 0.5779], ["O", "4e", 0.36, 0.5751, 0.6367], ["O", "4e", 0.3852, 0.0502, 0.3259], ["O", "4e", 0.3831, 0.2297, 0.8848]], "relaxed_in": "r²SCAN", "before_relaxation": {"source": "a guess, made by putting other elements into another crystal's structure, and relaxing or resizing it with learned potentials", "space_group": "P2_1/c", "cell": {"a": 5.408, "b": 13.001, "c": 10.173, "beta": 122.06}, "sites": [["Zr", "4e", 0.097, 0.147, 0.3378], ["P", "4e", 0.3174, 0.6916, 0.5703], ["P", "4e", 0.4276, 0.0276, 0.6954], ["O", "4e", 0.1202, 0.6775, 0.3969], ["O", "4e", 0.1748, 0.7459, 0.1377], ["O", "4e", 0.1851, 0.5253, 0.2018], ["O", "4e", 0.3149, 0.1126, 0.5753], ["O", "4e", 0.363, 0.5779, 0.6381], ["O", "4e", 0.3807, 0.0485, 0.323], ["O", "4e", 0.3849, 0.2333, 0.8829]]}}, "values": {"formation_energy_eV_per_atom": -2.859, "energy_above_hull_meV_per_atom": 0, "cohesive_energy_eV_per_atom": 6.09, "band_gap_eV": 5.15, "gap_is_direct": false, "least_direct_gap_eV": 5.16, "density_g_per_cm3": 2.93, "volume_Å3_per_atom": 15.02, "magnetic_order": "none", "dimensions_of_bonding": 3, "is_polar": false, "nearest_neighbours_Å": {"P–O": 1.51, "Zr–O": 2.06}, "neighbours": {"Zr": "6 O at 2.06 to 2.10 Å [ZrO₆ octahedron]", "P1 and P2": "4 O at 1.51 to 1.60 Å", "O1, O2, O3, O4, O6 and O7": "1 P at 1.51 Å and 1 Zr at 2.06 to 2.10 Å (P–O–Zr 144 to 175°)", "O5": "2 P at 1.59 and 1.60 Å (133° apart)"}, "lowest_mixture_of_other_formulas": [{"formula": "ZrP4O12", "space_group": "Pca2_1", "share_of_atoms": 0.567, "formation_energy_eV_per_atom": -2.578, "structure_is_from": "the Materials Project"}, {"formula": "Zr2O(PO4)2", "space_group": "Cmce", "share_of_atoms": 0.433, "formation_energy_eV_per_atom": -3.089, "structure_is_from": "the Materials Project"}], "energy_above_that_mixture_meV_per_atom": -60}, "measured": ["Measured on ZrP2O7 (Pa-3): density 3.195 g/cm³ (X-ray).", "Measured on ZrP2O7 (cubic, Pa-3): density 3.135 g/cm³.", "Measured on ZrP2O7 (Pbca): volume 14.01 Å³/atom (diffraction)."], "notes_on_the_results": {"notes": ["Through its 6 O, Zr shares corners with 6 P. Through its 4 O, each P shares corners with 3 Zr and 1 P (P–O–P 133°).", "Another structure of this formula, one from the Materials Project in space group Pa-3, lies 18 meV per atom above the crystal.", "The relaxed crystal is itself among the listed phases, one built by analogy with a form of HfP₂O₇.", "No moments survive from a start with parallel spins.", "The band gap is indirect, from the zone-boundary point k = (0, 0.5, 0) to Γ. At their nearest, the two edges' k-points lie 0.24 Å⁻¹ apart. The least direct gap lies at Γ. Here k is in the reciprocal axes of the conventional cell."]}, "run_times": {"relaxation_and_ground_state": ["The learned potential PET-MAD, first guess at the structure, which DFT may not use (40 atoms): 29 s on 4 vCPUs (AMD EPYC).", "r²SCAN single point, 2 runs (40 atoms): 14 s (24 k-points, spin-polarised) and 15 s (60 k-points) on 16 vCPUs (AMD EPYC).", "r²SCAN relaxation (40 atoms, 24 k-points, 6 steps): 20 s on 16 vCPUs (AMD EPYC).", "r²SCAN single point with band energies, 2 runs (40 atoms, 24 k-points): 15 s (bands at 20 k-points) and 25 s (bands at 56 k-points) on 16 vCPUs (AMD EPYC).", "Together these used 26 vCPU-minutes."]}}